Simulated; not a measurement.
{"formula": "Sr8Ga3N8", "space_group": "C2/m", "property": "band gap", "method": {"name": "HSE06, without phonons or spin–orbit coupling", "program": "dft", "known_error": "In our tests HSE06 left no gap in two magnets that are measured to have one of about 1 eV or more."}, "notes": ["The calculation keeps the crystal's symmetry, so it could miss a gap that needs orbitals or charges to order, or atoms to pair.", "The remaining notes are on the crystal's structure and ground state.", "r²SCAN can give a metal moments that are too large, or that the real one lacks, and can choose the wrong order."], "caution": "The crystal's structure or ground state is in some doubt; see the notes after the results.", "structure": {"cell": {"a": 18.931, "b": 5.345, "c": 7.645, "beta": 106.79}, "sites": [["Sr", "4i", 0.097, 0, 0.4504], ["Sr", "4i", 0.1748, 0, 0.9849], ["Sr", "4i", 0.3045, 0, 0.6876], ["Sr", "4i", 0.4646, 0, 0.2459], ["Ga", "2a", 0, 0, 0], ["Ga", "4i", 0.3108, 0, 0.2975], ["N", "4i", 0.027, 0, 0.7921], ["N", "4i", 0.2146, 0, 0.3347], ["N", "4i", 0.3205, 0, 0.0586], ["N", "4i", 0.3976, 0, 0.5015]], "relaxed_in": "r²SCAN", "starting_structure": "a calculated one from the Alexandria database"}, "values": {"band_gap_eV": 0.0}, "ground_state": {"method": "r²SCAN", "program": "dft", "energy_above_hull_meV_per_atom": 40, "band_gap_eV": 0.0, "magnetic_order": "ferromagnetic", "kind_of_order_is_decided_in_this_method": false}, "notes_on_the_results": {"notes": ["It isn't counted as a half-metal in HSE06: the majority spin has a gap of 0.31 eV, but the Fermi level lies at or beyond its lower edge.", "The remaining notes are on the crystal's structure and ground state.", "The magnetic order is undecided, since no order with opposed spins was tried."]}, "run_times": {"this_property": ["HSE06 single point with band energies (19 atoms, 48 k-points, bands at 8 k-points, spin-polarised): 8.0 min on 16 vCPUs (AMD EPYC)."]}}